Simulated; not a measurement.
{"material": "amorphous Hf₀.₉Zn₀.₁O₁.₁₆N₀.₅ on 4H-SiC", "family": "amorphous insulators on GaN and silicon carbide", "design": {"channel": "4H-SiC", "host": "Hf", "guest": "Zn", "share": 0.1, "nitrogen": 0.3}, "what": "one periodic stack of partly crystallised Hf₀.₉Zn₀.₁O₁.₁₆N₀.₅ and 4H-SiC(0001), with two interfaces", "formula": "Hf34Zn4C120H24N22O51Si120", "method": "Quenched from the melt with the learned potential PET-MAD, and partly relaxed in r²SCAN with the channel's inner planes held. The barriers use this stack's line-up, HSE06 edges for the channel, and dielectric-dependent PBE0 edges for the vibrating glass. The channel is two mirrored halves, whose backs are capped with hydrogen and face each other across a gap.", "check_against_measurements": {"summary": "Barriers for holes were compared with 18 photoemission values from three groups, mostly of simple oxides on GaN. A change of insulator within one group's values was 0.63 eV off, against 1.03 eV for predicting no change, but among the metal oxides alone it was hardly better than predicting no change. Barriers for electrons failed the same check (1.6 eV off, no better than no change), and oxynitrides, the interface's own dipole and the other properties are unchecked.", "properties": {"barrier for holes": {"bar": "missed, with an error in a change of 0.63 eV, where 0.5 was allowed and predicting no change gives 1.03", "least_change_taken_as_resolved": "0.65 eV"}}, "failed": {"barrier for electrons": "an error in a change of 1.63 eV, against a bar of 0.50 and 1.60 for predicting no change"}}, "known_limit": "Against 12 measured cases on GaN and SiC, ten of this method's conduction edges were within about 0.8 eV, as often high as low. MgO's was about 3 eV too low, and that of an oxide of Al and Ti 1.5 eV too high. So a change in the barrier for electrons between insulators was no better than predicting none.", "caveats": ["By our own rule, a cell is partly crystallised if its cations' strongest Bragg peak is over half a perfect crystal's. Glassy ones have 0.15 to 0.4 of it, and some lie between.", "The hybrid's gaps of these glasses can miss those of real films by about 2 eV either way. Silica's is 9.9 eV against a measured 8.9 (Afanas'ev and Stesmans, 2000), and MgO's barriers on GaN are 2.3 eV for holes and 0.1 for electrons, against a measured 1.2 and 2.8 (Supardan and colleagues, 2019)."], "against_photoemission": "This very pair wasn't compared. In the check's HfO₂ on 4H-SiC, the insulator's conduction edge over the channel's valence edge is 0.23 eV above one group's measured value, and the barrier for holes is 0.57 eV above one group's measured value. Nitrogen moves the valence edge, and this design may miss by another amount.", "quench_ps": 13.8, "partly_crystallised": true, "strongest_bragg_peak_of_the_cations": 0.546, "barriers_ev": {"electrons": 0.184, "holes": 0.991}, "r2scan_gap_at_one_k_point_ev": 2.476, "largest_force_left_ev_angstrom": 0.116, "structure_from_learned_potential": {"lattice_angstrom": [[9.228, 5.328, 0.0], [-9.228, 5.328, 0.0], [0.0, 0.0, 43.841]], "sites_fractional": [["Si", 0.0037, 0.506, 0.6236], ["Si", 0.1671, 0.8356, 0.6264], ["Si", 0.0014, 0.0022, 0.6255], ["Si", 0.1684, 0.336, 0.6249], ["Si", 0.3339, 0.6683, 0.6263], ["Si", 0.3349, 0.1684, 0.625], ["Si", 0.5012, 0.4985, 0.6245], ["Si", 0.6649, 0.8324, 0.626], ["Si", 0.5033, 0.0031, 0.6253], ["Si", 0.6713, 0.3378, 0.623], ["Si", 0.8343, 0.6706, 0.6262], ["Si", 0.8383, 0.172, 0.6251], ["C", 0.1696, 0.672, 0.6108], ["C", 0.3345, 0.0008, 0.6117], ["C", 0.1672, 0.168, 0.6112], ["C", 0.3352, 0.5015, 0.6112], ["C", 0.5015, 0.8354, 0.6113], ["C", 0.5017, 0.3335, 0.61], ["C", 0.6674, 0.6681, 0.6113], ["C", 0.8336, 0.0013, 0.6122], ["C", 0.6703, 0.169, 0.6109], ["C", 0.8358, 0.5059, 0.6104], ["C", 0.0012, 0.8359, 0.6117], ["C", 0.0024, 0.3365, 0.6104], ["Si", 0.1675, 0.6681, 0.5678], ["Si", 0.3333, 0.9996, 0.5681], ["Si", 0.1666, 0.1667, 0.5678], ["Si", 0.3335, 0.5004, 0.5679], ["Si", 0.5001, 0.8335, 0.568], ["Si", 0.5, 0.3333, 0.5673], ["Si", 0.6668, 0.667, 0.5679], ["Si", 0.8331, 0.0001, 0.5681], ["Si", 0.6672, 0.1667, 0.5675], ["Si", 0.8338, 0.5016, 0.5674], ["Si", 0.0003, 0.8336, 0.568], ["Si", 0.0004, 0.3337, 0.5675], ["C", 0.1667, 0.5, 0.5534], ["C", 0.3333, 0.8333, 0.5534], ["C", 0.1667, 1.0, 0.5534], ["C", 0.3333, 0.3333, 0.5534], ["C", 0.5, 0.6667, 0.5534], ["C", 0.5, 0.1667, 0.5534], ["C", 0.6667, 0.5, 0.5534], ["C", 0.8333, 0.8333, 0.5534], ["C", 0.6667, 1.0, 0.5534], ["C", 0.8333, 0.3333, 0.5534], ["C", 0.0, 0.6667, 0.5534], ["C", 0.0, 0.1667, 0.5534], ["Si", 0.1667, 0.5, 0.5102], ["Si", 0.3333, 0.8333, 0.5102], ["Si", 0.1667, 1.0, 0.5102], ["Si", 0.3333, 0.3333, 0.5102], ["Si", 0.5, 0.6667, 0.5102], ["Si", 0.5, 0.1667, 0.5102], ["Si", 0.6667, 0.5, 0.5102], ["Si", 0.8333, 0.8333, 0.5102], ["Si", 0.6667, 1.0, 0.5102], ["Si", 0.8333, 0.3333, 0.5102], ["Si", 0.0, 0.6667, 0.5102], ["Si", 0.0, 0.1667, 0.5102], ["C", 0.1667, 0.6667, 0.4958], ["C", 0.3333, 0.0, 0.4958], ["C", 0.1667, 0.1667, 0.4958], ["C", 0.3333, 0.5, 0.4958], ["C", 0.5, 0.8333, 0.4958], ["C", 0.5, 0.3333, 0.4958], ["C", 0.6667, 0.6667, 0.4958], ["C", 0.8333, 0.0, 0.4958], ["C", 0.6667, 0.1667, 0.4958], ["C", 0.8333, 0.5, 0.4958], ["C", 0.0, 0.8333, 0.4958], ["C", 0.0, 0.3333, 0.4958], ["Si", 0.1667, 0.6667, 0.4528], ["Si", 0.3333, 0.0, 0.4528], ["Si", 0.1667, 0.1667, 0.4528], ["Si", 0.3333, 0.5, 0.4528], ["Si", 0.5, 0.8333, 0.4528], ["Si", 0.5, 0.3333, 0.4528], ["Si", 0.6667, 0.6667, 0.4528], ["Si", 0.8333, 0.0, 0.4528], ["Si", 0.6667, 0.1667, 0.4528], ["Si", 0.8333, 0.5, 0.4528], ["Si", 0.0, 0.8333, 0.4528], ["Si", 0.0, 0.3333, 0.4528], ["C", 1.0, 0.5, 0.4385], ["C", 0.1667, 0.8333, 0.4385], ["C", 0.0, 0.0, 0.4385], ["C", 0.1667, 0.3333, 0.4385], ["C", 0.3333, 0.6667, 0.4385], ["C", 0.3333, 0.1667, 0.4385], ["C", 0.5, 0.5, 0.4385], ["C", 0.6667, 0.8333, 0.4385], ["C", 0.5, 1.0, 0.4385], ["C", 0.6667, 0.3333, 0.4385], ["C", 0.8333, 0.6667, 0.4385], ["C", 0.8333, 0.1667, 0.4385], ["Si", 1.0, 0.5, 0.3954], ["Si", 0.1667, 0.8333, 0.3954], ["Si", 0.0, 0.0, 0.3954], ["Si", 0.1667, 0.3333, 0.3954], ["Si", 0.3333, 0.6667, 0.3954], ["Si", 0.3333, 0.1667, 0.3954], ["Si", 0.5, 0.5, 0.3954], ["Si", 0.6667, 0.8333, 0.3954], ["Si", 0.5, 1.0, 0.3954], ["Si", 0.6667, 0.3333, 0.3954], ["Si", 0.8333, 0.6667, 0.3954], ["Si", 0.8333, 0.1667, 0.3954], ["C", 0.1667, 0.6667, 0.381], ["C", 0.3333, 0.0, 0.381], ["C", 0.1667, 0.1667, 0.381], ["C", 0.3333, 0.5, 0.381], ["C", 0.5, 0.8333, 0.381], ["C", 0.5, 0.3333, 0.381], ["C", 0.6667, 0.6667, 0.381], ["C", 0.8333, 0.0, 0.381], ["C", 0.6667, 0.1667, 0.381], ["C", 0.8333, 0.5, 0.381], ["C", 0.0, 0.8333, 0.381], ["C", 0.0, 0.3333, 0.381], ["H", 0.1667, 0.6667, 0.3566], ["H", 0.3333, 0.0, 0.3566], ["H", 0.1667, 0.1667, 0.3566], ["H", 0.3333, 0.5, 0.3566], ["H", 0.5, 0.8333, 0.3566], ["H", 0.5, 0.3333, 0.3566], ["H", 0.6667, 0.6667, 0.3566], ["H", 0.8333, 0.0, 0.3566], ["H", 0.6667, 0.1667, 0.3566], ["H", 0.8333, 0.5, 0.3566], ["H", 0.0, 0.8333, 0.3566], ["H", 0.0, 0.3333, 0.3566], ["Si", 0.0002, 0.4988, 0.9993], ["Si", 0.1682, 0.834, 0.0007], ["Si", 0.9978, 0.9979, 0.0003], ["Si", 0.1667, 0.3338, 0.0021], ["Si", 0.3328, 0.6693, 0.9972], ["Si", 0.3312, 0.1665, 0.0009], ["Si", 0.5034, 0.4993, 0.9991], ["Si", 0.6674, 0.8334, 0.999], ["Si", 0.501, 0.9995, 0.0004], ["Si", 0.6647, 0.3322, 0.998], ["Si", 0.8341, 0.6668, 0.9995], ["Si", 0.832, 0.1653, 0.9982], ["C", 0.1663, 0.666, 0.0142], ["C", 0.335, 0.0007, 0.0144], ["C", 0.164, 0.1647, 0.0145], ["C", 0.3351, 0.501, 0.0135], ["C", 0.5013, 0.8336, 0.0134], ["C", 0.5001, 0.3322, 0.0142], ["C", 0.6686, 0.6681, 0.0134], ["C", 0.8325, 0.9998, 0.0138], ["C", 0.6675, 0.1673, 0.0134], ["C", 0.8316, 0.4992, 0.0133], ["C", 0.9993, 0.833, 0.0141], ["C", 0.9982, 0.3313, 0.014], ["Si", 0.1668, 0.6663, 0.057], ["Si", 0.3341, 0.0001, 0.0576], ["Si", 0.1661, 0.1663, 0.0578], ["Si", 0.3338, 0.5007, 0.0569], ["Si", 0.5001, 0.8331, 0.0569], ["Si", 0.5004, 0.3333, 0.0572], ["Si", 0.6671, 0.667, 0.0571], ["Si", 0.8329, 0.0, 0.0572], ["Si", 0.667, 0.1671, 0.057], ["Si", 0.8328, 0.4999, 0.0569], ["Si", 0.9994, 0.8328, 0.0574], ["Si", 0.9994, 0.333, 0.0573], ["C", 0.1667, 0.5, 0.0717], ["C", 0.3333, 0.8333, 0.0717], ["C", 0.1667, 1.0, 0.0717], ["C", 0.3333, 0.3333, 0.0717], ["C", 0.5, 0.6667, 0.0717], ["C", 0.5, 0.1667, 0.0717], ["C", 0.6667, 0.5, 0.0717], ["C", 0.8333, 0.8333, 0.0717], ["C", 0.6667, 1.0, 0.0717], ["C", 0.8333, 0.3333, 0.0717], ["C", 0.0, 0.6667, 0.0717], ["C", 0.0, 0.1667, 0.0717], ["Si", 0.1667, 0.5, 0.1149], ["Si", 0.3333, 0.8333, 0.1149], ["Si", 0.1667, 1.0, 0.1149], ["Si", 0.3333, 0.3333, 0.1149], ["Si", 0.5, 0.6667, 0.1149], ["Si", 0.5, 0.1667, 0.1149], ["Si", 0.6667, 0.5, 0.1149], ["Si", 0.8333, 0.8333, 0.1149], ["Si", 0.6667, 1.0, 0.1149], ["Si", 0.8333, 0.3333, 0.1149], ["Si", 0.0, 0.6667, 0.1149], ["Si", 0.0, 0.1667, 0.1149], ["C", 0.1667, 0.6667, 0.1292], ["C", 0.3333, 0.0, 0.1292], ["C", 0.1667, 0.1667, 0.1292], ["C", 0.3333, 0.5, 0.1292], ["C", 0.5, 0.8333, 0.1292], ["C", 0.5, 0.3333, 0.1292], ["C", 0.6667, 0.6667, 0.1292], ["C", 0.8333, 0.0, 0.1292], ["C", 0.6667, 0.1667, 0.1292], ["C", 0.8333, 0.5, 0.1292], ["C", 0.0, 0.8333, 0.1292], ["C", 0.0, 0.3333, 0.1292], ["Si", 0.1667, 0.6667, 0.1723], ["Si", 0.3333, 0.0, 0.1723], ["Si", 0.1667, 0.1667, 0.1723], ["Si", 0.3333, 0.5, 0.1723], ["Si", 0.5, 0.8333, 0.1723], ["Si", 0.5, 0.3333, 0.1723], ["Si", 0.6667, 0.6667, 0.1723], ["Si", 0.8333, 0.0, 0.1723], ["Si", 0.6667, 0.1667, 0.1723], ["Si", 0.8333, 0.5, 0.1723], ["Si", 0.0, 0.8333, 0.1723], ["Si", 0.0, 0.3333, 0.1723], ["C", 1.0, 0.5, 0.1865], ["C", 0.1667, 0.8333, 0.1865], ["C", 0.0, 0.0, 0.1865], ["C", 0.1667, 0.3333, 0.1865], ["C", 0.3333, 0.6667, 0.1865], ["C", 0.3333, 0.1667, 0.1865], ["C", 0.5, 0.5, 0.1865], ["C", 0.6667, 0.8333, 0.1865], ["C", 0.5, 1.0, 0.1865], ["C", 0.6667, 0.3333, 0.1865], ["C", 0.8333, 0.6667, 0.1865], ["C", 0.8333, 0.1667, 0.1865], ["Si", 1.0, 0.5, 0.2297], ["Si", 0.1667, 0.8333, 0.2297], ["Si", 0.0, 0.0, 0.2297], ["Si", 0.1667, 0.3333, 0.2297], ["Si", 0.3333, 0.6667, 0.2297], ["Si", 0.3333, 0.1667, 0.2297], ["Si", 0.5, 0.5, 0.2297], ["Si", 0.6667, 0.8333, 0.2297], ["Si", 0.5, 1.0, 0.2297], ["Si", 0.6667, 0.3333, 0.2297], ["Si", 0.8333, 0.6667, 0.2297], ["Si", 0.8333, 0.1667, 0.2297], ["C", 0.1667, 0.6667, 0.2441], ["C", 0.3333, 0.0, 0.2441], ["C", 0.1667, 0.1667, 0.2441], ["C", 0.3333, 0.5, 0.2441], ["C", 0.5, 0.8333, 0.2441], ["C", 0.5, 0.3333, 0.2441], ["C", 0.6667, 0.6667, 0.2441], ["C", 0.8333, 0.0, 0.2441], ["C", 0.6667, 0.1667, 0.2441], ["C", 0.8333, 0.5, 0.2441], ["C", 0.0, 0.8333, 0.2441], ["C", 0.0, 0.3333, 0.2441], ["H", 0.1667, 0.6667, 0.2685], ["H", 0.3333, 0.0, 0.2685], ["H", 0.1667, 0.1667, 0.2685], ["H", 0.3333, 0.5, 0.2685], ["H", 0.5, 0.8333, 0.2685], ["H", 0.5, 0.3333, 0.2685], ["H", 0.6667, 0.6667, 0.2685], ["H", 0.8333, 0.0, 0.2685], ["H", 0.6667, 0.1667, 0.2685], ["H", 0.8333, 0.5, 0.2685], ["H", 0.0, 0.8333, 0.2685], ["H", 0.0, 0.3333, 0.2685], ["N", 0.849, 0.514, 0.908], ["O", 0.513, 0.8329, 0.8975], ["Zn", 0.159, 0.4909, 0.8854], ["O", 0.2478, 0.3283, 0.7179], ["Hf", 0.6487, 0.4875, 0.9275], ["N", 0.513, 0.4997, 0.9604], ["Hf", 0.4027, 0.4408, 0.7494], ["Hf", 0.1579, 0.9985, 0.8789], ["Zn", 0.3228, 0.3462, 0.8616], ["N", 0.6754, 0.2629, 0.7175], ["O", 0.5859, 0.9532, 0.7762], ["Hf", 0.7241, 0.451, 0.7461], ["O", 0.9101, 0.5406, 0.7203], ["O", 0.6595, 0.8252, 0.6642], ["N", 0.829, 0.624, 0.8346], ["Hf", 0.4081, 0.746, 0.7556], ["Hf", 0.6759, 0.6484, 0.813], ["O", 0.8339, 0.003, 0.9088], ["O", 0.0125, 0.0231, 0.8473], ["Hf", 0.844, 0.4549, 0.8144], ["N", 0.343, 0.012, 0.8993], ["Hf", 0.0686, 0.6461, 0.7572], ["O", 0.1326, 0.9603, 0.7908], ["O", 0.1663, 0.3276, 0.9631], ["O", 0.9908, 0.998, 0.9617], ["N", 0.5692, 0.4554, 0.7193], ["Hf", 0.3428, 0.5056, 0.9425], ["O", 0.3452, 0.5511, 0.7814], ["O", 0.4616, 0.9092, 0.7232], ["O", 0.8703, 0.5955, 0.7765], ["Hf", 0.3309, 0.8296, 0.878], ["O", 0.6464, 0.1482, 0.9075], ["O", 0.8061, 0.0492, 0.7179], ["N", 0.3346, 0.6705, 0.9589], ["Hf", 0.8465, 0.9415, 0.7502], ["O", 0.8062, 0.7688, 0.7183], ["N", 0.1597, 0.8336, 0.8518], ["O", 0.6813, 0.3418, 0.6608], ["O", 0.1627, 0.3327, 0.6626], ["Hf", 0.6189, 0.6482, 0.694], ["O", 0.9988, 0.5068, 0.6605], ["O", 0.9834, 0.3062, 0.903], ["N", 0.1373, 0.3205, 0.836], ["N", 0.0467, 0.0265, 0.7236], ["O", 0.0217, 0.3519, 0.7103], ["Hf", 0.6448, 0.9764, 0.931], ["Hf", 0.2787, 0.9167, 0.8135], ["O", 0.5107, 0.3076, 0.9036], ["Hf", 0.5152, 0.6553, 0.8751], ["O", 0.0098, 0.5087, 0.8453], ["Hf", 0.2451, 0.5125, 0.6973], ["Hf", 0.0128, 0.1685, 0.9364], ["O", 0.3223, 0.16, 0.9636], ["O", 0.6403, 0.797, 0.8379], ["O", 0.2136, 0.6307, 0.7298], ["Zn", 0.3384, 0.8367, 0.6843], ["Hf", 0.5563, 0.0995, 0.7477], ["N", 0.671, 0.6684, 0.9037], ["Hf", 0.1912, 0.5273, 0.8152], ["Hf", 0.961, 0.6549, 0.8701], ["N", 0.8307, 0.1591, 0.9582], ["Hf", 0.9983, 0.8397, 0.6943], ["N", 0.335, 0.483, 0.8956], ["Hf", 0.8382, 0.8229, 0.9275], ["Hf", 0.52, 0.1735, 0.8684], ["O", 0.8466, 0.1799, 0.6637], ["Hf", 0.6366, 0.9685, 0.8219], ["Hf", 0.5096, 0.2807, 0.6908], ["O", 0.4137, 0.0846, 0.7817], ["O", 0.5072, 0.0053, 0.9615], ["O", 0.3947, 0.1266, 0.7239], ["N", 0.6482, 0.3116, 0.8363], ["O", 0.1644, 0.8385, 0.9638], ["O", 0.1603, 0.8406, 0.6649], ["O", 0.8354, 0.6858, 0.6641], ["N", 0.0019, 0.8236, 0.9039], ["N", 0.3342, 0.1701, 0.8421], ["Hf", 0.8631, 0.37, 0.6911], ["O", 0.3436, 0.1768, 0.662], ["O", 0.5101, 0.4893, 0.6621], ["Hf", 0.4585, 0.145, 0.9366], ["O", 0.3178, 0.6559, 0.85], ["O", 0.1224, 0.8339, 0.7313], ["O", 0.7098, 0.782, 0.7776], ["O", 0.5026, 0.5136, 0.8399], ["Zn", 0.6648, 0.9979, 0.6852], ["Hf", 0.0424, 0.6748, 0.9366], ["N", 0.9882, 0.4914, 0.9606], ["N", 0.4553, 0.6284, 0.7225], ["O", 0.0192, 0.4682, 0.7862], ["O", 0.573, 0.4705, 0.7815], ["O", 0.51, 0.0079, 0.6632], ["N", 0.6562, 0.3241, 0.9582], ["O", 0.1522, 0.6616, 0.8998], ["O", 0.6808, 0.8452, 0.9607], ["O", 0.2893, 0.2454, 0.7764], ["O", 0.1221, 0.1575, 0.8988], ["Hf", 0.1233, 0.1402, 0.8101], ["O", 0.0025, 0.0044, 0.6641], ["Hf", 0.8336, 0.3398, 0.9321], ["Hf", 0.4913, 0.2771, 0.8061], ["Hf", 0.0295, 0.175, 0.696], ["N", 0.4689, 0.9754, 0.8419], ["N", 0.3258, 0.664, 0.6647], ["O", 0.6799, 0.2936, 0.7777], ["O", 0.8409, 0.6748, 0.9603], ["Hf", 0.9728, 0.1752, 0.8659], ["Hf", 0.2136, 0.0454, 0.7489], ["N", 0.2513, 0.7479, 0.7867], ["O", 0.8026, 0.1316, 0.8409], ["O", 0.9577, 0.0848, 0.7827]]}, "structure_after_r2scan": {"lattice_angstrom": [[9.228, 5.328, 0.0], [-9.228, 5.328, 0.0], [0.0, 0.0, 43.841]], "sites_fractional": [["Si", 0.0025, 0.5045, 0.624], ["Si", 0.1655, 0.8345, 0.6264], ["Si", 0.0003, 0.0013, 0.6255], ["Si", 0.1672, 0.3348, 0.625], ["Si", 0.3327, 0.6672, 0.6265], ["Si", 0.3337, 0.1672, 0.625], ["Si", 0.5001, 0.4972, 0.6246], ["Si", 0.6636, 0.8312, 0.6259], ["Si", 0.5017, 0.0022, 0.6253], ["Si", 0.6698, 0.3366, 0.6231], ["Si", 0.8333, 0.6695, 0.6262], ["Si", 0.8368, 0.1709, 0.6249], ["C", 0.1682, 0.6706, 0.6109], ["C", 0.3332, 0.9998, 0.6116], ["C", 0.1662, 0.1671, 0.6112], ["C", 0.3343, 0.5004, 0.6113], ["C", 0.5003, 0.8345, 0.6113], ["C", 0.5007, 0.3326, 0.6101], ["C", 0.6663, 0.6668, 0.6113], ["C", 0.8327, 0.0003, 0.6121], ["C", 0.669, 0.1682, 0.6108], ["C", 0.8349, 0.5045, 0.6105], ["C", 0.0001, 0.8351, 0.6116], ["C", 0.0016, 0.3358, 0.6104], ["Si", 0.1672, 0.6679, 0.5679], ["Si", 0.333, 0.9993, 0.5681], ["Si", 0.1665, 0.1665, 0.5679], ["Si", 0.3334, 0.5002, 0.568], ["Si", 0.4998, 0.8332, 0.5681], ["Si", 0.4999, 0.3331, 0.5674], ["Si", 0.6665, 0.6667, 0.5679], ["Si", 0.833, 0.9999, 0.5681], ["Si", 0.6671, 0.1665, 0.5676], ["Si", 0.8336, 0.5014, 0.5676], ["Si", 0.0001, 0.8334, 0.5681], ["Si", 0.0002, 0.3336, 0.5675], ["C", 0.1667, 0.5, 0.5534], ["C", 0.3333, 0.8333, 0.5534], ["C", 0.1667, 1.0, 0.5534], ["C", 0.3333, 0.3333, 0.5534], ["C", 0.5, 0.6667, 0.5534], ["C", 0.5, 0.1667, 0.5534], ["C", 0.6667, 0.5, 0.5534], ["C", 0.8333, 0.8333, 0.5534], ["C", 0.6667, 1.0, 0.5534], ["C", 0.8333, 0.3333, 0.5534], ["C", 0.0, 0.6667, 0.5534], ["C", 0.0, 0.1667, 0.5534], ["Si", 0.1667, 0.5, 0.5102], ["Si", 0.3333, 0.8333, 0.5102], ["Si", 0.1667, 1.0, 0.5102], ["Si", 0.3333, 0.3333, 0.5102], ["Si", 0.5, 0.6667, 0.5102], ["Si", 0.5, 0.1667, 0.5102], ["Si", 0.6667, 0.5, 0.5102], ["Si", 0.8333, 0.8333, 0.5102], ["Si", 0.6667, 1.0, 0.5102], ["Si", 0.8333, 0.3333, 0.5102], ["Si", 0.0, 0.6667, 0.5102], ["Si", 0.0, 0.1667, 0.5102], ["C", 0.1667, 0.6667, 0.4958], ["C", 0.3333, 0.0, 0.4958], ["C", 0.1667, 0.1667, 0.4958], ["C", 0.3333, 0.5, 0.4958], ["C", 0.5, 0.8333, 0.4958], ["C", 0.5, 0.3333, 0.4958], ["C", 0.6667, 0.6667, 0.4958], ["C", 0.8333, 0.0, 0.4958], ["C", 0.6667, 0.1667, 0.4958], ["C", 0.8333, 0.5, 0.4958], ["C", 0.0, 0.8333, 0.4958], ["C", 0.0, 0.3333, 0.4958], ["Si", 0.1667, 0.6667, 0.4528], ["Si", 0.3333, 0.0, 0.4528], ["Si", 0.1667, 0.1667, 0.4528], ["Si", 0.3333, 0.5, 0.4528], ["Si", 0.5, 0.8333, 0.4528], ["Si", 0.5, 0.3333, 0.4528], ["Si", 0.6667, 0.6667, 0.4528], ["Si", 0.8333, 0.0, 0.4528], ["Si", 0.6667, 0.1667, 0.4528], ["Si", 0.8333, 0.5, 0.4528], ["Si", 0.0, 0.8333, 0.4528], ["Si", 0.0, 0.3333, 0.4528], ["C", 1.0, 0.5, 0.4385], ["C", 0.1667, 0.8333, 0.4385], ["C", 0.0, 0.0, 0.4385], ["C", 0.1667, 0.3333, 0.4385], ["C", 0.3333, 0.6667, 0.4385], ["C", 0.3333, 0.1667, 0.4385], ["C", 0.5, 0.5, 0.4385], ["C", 0.6667, 0.8333, 0.4385], ["C", 0.5, 1.0, 0.4385], ["C", 0.6667, 0.3333, 0.4385], ["C", 0.8333, 0.6667, 0.4385], ["C", 0.8333, 0.1667, 0.4385], ["Si", 1.0, 0.5, 0.3954], ["Si", 0.1667, 0.8333, 0.3954], ["Si", 0.0, 0.0, 0.3954], ["Si", 0.1667, 0.3333, 0.3954], ["Si", 0.3333, 0.6667, 0.3954], ["Si", 0.3333, 0.1667, 0.3954], ["Si", 0.5, 0.5, 0.3954], ["Si", 0.6667, 0.8333, 0.3954], ["Si", 0.5, 1.0, 0.3954], ["Si", 0.6667, 0.3333, 0.3954], ["Si", 0.8333, 0.6667, 0.3954], ["Si", 0.8333, 0.1667, 0.3954], ["C", 0.1667, 0.6667, 0.381], ["C", 0.3333, 0.0, 0.381], ["C", 0.1667, 0.1667, 0.381], ["C", 0.3333, 0.5, 0.381], ["C", 0.5, 0.8333, 0.381], ["C", 0.5, 0.3333, 0.381], ["C", 0.6667, 0.6667, 0.381], ["C", 0.8333, 0.0, 0.381], ["C", 0.6667, 0.1667, 0.381], ["C", 0.8333, 0.5, 0.381], ["C", 0.0, 0.8333, 0.381], ["C", 0.0, 0.3333, 0.381], ["H", 0.1667, 0.6667, 0.3566], ["H", 0.3333, 0.0, 0.3566], ["H", 0.1667, 0.1667, 0.3566], ["H", 0.3333, 0.5, 0.3566], ["H", 0.5, 0.8333, 0.3566], ["H", 0.5, 0.3333, 0.3566], ["H", 0.6667, 0.6667, 0.3566], ["H", 0.8333, 0.0, 0.3566], ["H", 0.6667, 0.1667, 0.3566], ["H", 0.8333, 0.5, 0.3566], ["H", 0.0, 0.8333, 0.3566], ["H", 0.0, 0.3333, 0.3566], ["Si", 0.9988, 0.4974, 0.9996], ["Si", 0.1669, 0.8325, 0.0009], ["Si", 0.9969, 0.9962, 0.0005], ["Si", 0.1657, 0.332, 0.0021], ["Si", 0.3312, 0.6678, 0.9975], ["Si", 0.3305, 0.1649, 0.0012], ["Si", 0.5021, 0.4973, 0.9993], ["Si", 0.6664, 0.8319, 0.9995], ["Si", 0.5001, 0.9979, 0.0007], ["Si", 0.6633, 0.3305, 0.9981], ["Si", 0.8331, 0.6654, 0.9996], ["Si", 0.8312, 0.1634, 0.9985], ["C", 0.1653, 0.6651, 0.0143], ["C", 0.334, 0.9991, 0.0145], ["C", 0.1634, 0.1635, 0.0146], ["C", 0.3339, 0.4994, 0.0137], ["C", 0.5001, 0.832, 0.0136], ["C", 0.499, 0.3307, 0.0144], ["C", 0.6675, 0.6664, 0.0136], ["C", 0.8319, 0.9981, 0.0141], ["C", 0.6665, 0.1659, 0.0136], ["C", 0.8306, 0.498, 0.0134], ["C", 0.9986, 0.8318, 0.0142], ["C", 0.998, 0.3302, 0.0141], ["Si", 0.1665, 0.666, 0.0571], ["Si", 0.3339, 0.9998, 0.0576], ["Si", 0.1659, 0.166, 0.0577], ["Si", 0.3336, 0.5003, 0.057], ["Si", 0.4999, 0.8329, 0.057], ["Si", 0.5003, 0.333, 0.0572], ["Si", 0.6669, 0.6667, 0.057], ["Si", 0.8328, 0.9998, 0.0572], ["Si", 0.6669, 0.1668, 0.0569], ["Si", 0.8324, 0.4996, 0.0568], ["Si", 0.9992, 0.8326, 0.0574], ["Si", 0.9992, 0.3327, 0.0573], ["C", 0.1667, 0.5, 0.0717], ["C", 0.3333, 0.8333, 0.0717], ["C", 0.1667, 1.0, 0.0717], ["C", 0.3333, 0.3333, 0.0717], ["C", 0.5, 0.6667, 0.0717], ["C", 0.5, 0.1667, 0.0717], ["C", 0.6667, 0.5, 0.0717], ["C", 0.8333, 0.8333, 0.0717], ["C", 0.6667, 1.0, 0.0717], ["C", 0.8333, 0.3333, 0.0717], ["C", 0.0, 0.6667, 0.0717], ["C", 0.0, 0.1667, 0.0717], ["Si", 0.1667, 0.5, 0.1149], ["Si", 0.3333, 0.8333, 0.1149], ["Si", 0.1667, 1.0, 0.1149], ["Si", 0.3333, 0.3333, 0.1149], ["Si", 0.5, 0.6667, 0.1149], ["Si", 0.5, 0.1667, 0.1149], ["Si", 0.6667, 0.5, 0.1149], ["Si", 0.8333, 0.8333, 0.1149], ["Si", 0.6667, 1.0, 0.1149], ["Si", 0.8333, 0.3333, 0.1149], ["Si", 0.0, 0.6667, 0.1149], ["Si", 0.0, 0.1667, 0.1149], ["C", 0.1667, 0.6667, 0.1292], ["C", 0.3333, 0.0, 0.1292], ["C", 0.1667, 0.1667, 0.1292], ["C", 0.3333, 0.5, 0.1292], ["C", 0.5, 0.8333, 0.1292], ["C", 0.5, 0.3333, 0.1292], ["C", 0.6667, 0.6667, 0.1292], ["C", 0.8333, 0.0, 0.1292], ["C", 0.6667, 0.1667, 0.1292], ["C", 0.8333, 0.5, 0.1292], ["C", 0.0, 0.8333, 0.1292], ["C", 0.0, 0.3333, 0.1292], ["Si", 0.1667, 0.6667, 0.1723], ["Si", 0.3333, 0.0, 0.1723], ["Si", 0.1667, 0.1667, 0.1723], ["Si", 0.3333, 0.5, 0.1723], ["Si", 0.5, 0.8333, 0.1723], ["Si", 0.5, 0.3333, 0.1723], ["Si", 0.6667, 0.6667, 0.1723], ["Si", 0.8333, 0.0, 0.1723], ["Si", 0.6667, 0.1667, 0.1723], ["Si", 0.8333, 0.5, 0.1723], ["Si", 0.0, 0.8333, 0.1723], ["Si", 0.0, 0.3333, 0.1723], ["C", 1.0, 0.5, 0.1865], ["C", 0.1667, 0.8333, 0.1865], ["C", 0.0, 0.0, 0.1865], ["C", 0.1667, 0.3333, 0.1865], ["C", 0.3333, 0.6667, 0.1865], ["C", 0.3333, 0.1667, 0.1865], ["C", 0.5, 0.5, 0.1865], ["C", 0.6667, 0.8333, 0.1865], ["C", 0.5, 1.0, 0.1865], ["C", 0.6667, 0.3333, 0.1865], ["C", 0.8333, 0.6667, 0.1865], ["C", 0.8333, 0.1667, 0.1865], ["Si", 1.0, 0.5, 0.2297], ["Si", 0.1667, 0.8333, 0.2297], ["Si", 0.0, 0.0, 0.2297], ["Si", 0.1667, 0.3333, 0.2297], ["Si", 0.3333, 0.6667, 0.2297], ["Si", 0.3333, 0.1667, 0.2297], ["Si", 0.5, 0.5, 0.2297], ["Si", 0.6667, 0.8333, 0.2297], ["Si", 0.5, 1.0, 0.2297], ["Si", 0.6667, 0.3333, 0.2297], ["Si", 0.8333, 0.6667, 0.2297], ["Si", 0.8333, 0.1667, 0.2297], ["C", 0.1667, 0.6667, 0.2441], ["C", 0.3333, 0.0, 0.2441], ["C", 0.1667, 0.1667, 0.2441], ["C", 0.3333, 0.5, 0.2441], ["C", 0.5, 0.8333, 0.2441], ["C", 0.5, 0.3333, 0.2441], ["C", 0.6667, 0.6667, 0.2441], ["C", 0.8333, 0.0, 0.2441], ["C", 0.6667, 0.1667, 0.2441], ["C", 0.8333, 0.5, 0.2441], ["C", 0.0, 0.8333, 0.2441], ["C", 0.0, 0.3333, 0.2441], ["H", 0.1667, 0.6667, 0.2685], ["H", 0.3333, 0.0, 0.2685], ["H", 0.1667, 0.1667, 0.2685], ["H", 0.3333, 0.5, 0.2685], ["H", 0.5, 0.8333, 0.2685], ["H", 0.5, 0.3333, 0.2685], ["H", 0.6667, 0.6667, 0.2685], ["H", 0.8333, 0.0, 0.2685], ["H", 0.6667, 0.1667, 0.2685], ["H", 0.8333, 0.5, 0.2685], ["H", 0.0, 0.8333, 0.2685], ["H", 0.0, 0.3333, 0.2685], ["N", 0.8467, 0.5101, 0.9085], ["O", 0.51, 0.8265, 0.8977], ["Zn", 0.1568, 0.4835, 0.8841], ["O", 0.2432, 0.3255, 0.7178], ["Hf", 0.6432, 0.4818, 0.9272], ["N", 0.5088, 0.4945, 0.9605], ["Hf", 0.3979, 0.4364, 0.7494], ["Hf", 0.1574, 0.9942, 0.8791], ["Zn", 0.3201, 0.3392, 0.8618], ["N", 0.6695, 0.2597, 0.7171], ["O", 0.5809, 0.9495, 0.7759], ["Hf", 0.7201, 0.4475, 0.7461], ["O", 0.9059, 0.5341, 0.7204], ["O", 0.6579, 0.823, 0.664], ["N", 0.8209, 0.6134, 0.8347], ["Hf", 0.404, 0.7424, 0.7555], ["Hf", 0.671, 0.6427, 0.8125], ["O", 0.8315, 0.9979, 0.9096], ["O", 0.0106, 0.0197, 0.8473], ["Hf", 0.8387, 0.4474, 0.8145], ["N", 0.3421, 0.0051, 0.8994], ["Hf", 0.063, 0.6413, 0.7572], ["O", 0.1275, 0.9564, 0.7914], ["O", 0.1655, 0.3251, 0.9632], ["O", 0.9895, 0.9961, 0.9621], ["N", 0.5648, 0.4531, 0.7196], ["Hf", 0.3409, 0.5034, 0.9424], ["O", 0.3424, 0.5476, 0.7816], ["O", 0.4511, 0.9047, 0.7234], ["O", 0.8657, 0.5922, 0.7767], ["Hf", 0.3284, 0.8214, 0.8782], ["O", 0.644, 0.143, 0.9079], ["O", 0.7999, 0.046, 0.7177], ["N", 0.3298, 0.666, 0.9591], ["Hf", 0.8392, 0.9377, 0.7497], ["O", 0.8021, 0.7645, 0.7183], ["N", 0.1562, 0.8281, 0.8521], ["O", 0.6785, 0.3406, 0.6608], ["O", 0.161, 0.3306, 0.6626], ["Hf", 0.6146, 0.6456, 0.6941], ["O", 0.9983, 0.504, 0.6609], ["O", 0.9816, 0.3016, 0.9033], ["N", 0.1327, 0.3155, 0.8363], ["N", 0.0417, 0.0236, 0.7242], ["O", 0.0163, 0.3463, 0.7104], ["Hf", 0.6428, 0.9709, 0.9312], ["Hf", 0.2739, 0.9108, 0.8138], ["O", 0.5089, 0.3015, 0.9036], ["Hf", 0.5144, 0.6491, 0.875], ["O", 0.0037, 0.5025, 0.8452], ["Hf", 0.2398, 0.5104, 0.6971], ["Hf", 0.0117, 0.1656, 0.9368], ["O", 0.3227, 0.1571, 0.9638], ["O", 0.6351, 0.7905, 0.8376], ["O", 0.2075, 0.6249, 0.7301], ["Zn", 0.3369, 0.8357, 0.684], ["Hf", 0.5507, 0.0968, 0.7476], ["N", 0.6679, 0.6644, 0.9043], ["Hf", 0.1868, 0.5225, 0.8147], ["Hf", 0.9562, 0.6485, 0.8701], ["N", 0.8299, 0.1564, 0.9585], ["Hf", 0.9948, 0.8379, 0.6941], ["N", 0.3336, 0.4787, 0.8956], ["Hf", 0.8382, 0.819, 0.9277], ["Hf", 0.5231, 0.1668, 0.8686], ["O", 0.844, 0.1781, 0.6635], ["Hf", 0.6334, 0.9624, 0.8215], ["Hf", 0.506, 0.2792, 0.6907], ["O", 0.4075, 0.0799, 0.7818], ["O", 0.5059, 0.0019, 0.9619], ["O", 0.3902, 0.1265, 0.7242], ["N", 0.6431, 0.3042, 0.8358], ["O", 0.1628, 0.8353, 0.9639], ["O", 0.1573, 0.8384, 0.6648], ["O", 0.8339, 0.6841, 0.664], ["N", 0.0011, 0.8188, 0.9042], ["N", 0.3325, 0.1637, 0.8426], ["Hf", 0.8582, 0.3651, 0.6909], ["O", 0.3405, 0.1733, 0.6619], ["O", 0.5082, 0.4868, 0.6622], ["Hf", 0.4555, 0.1386, 0.9368], ["O", 0.3128, 0.6492, 0.8495], ["O", 0.1167, 0.83, 0.7313], ["O", 0.7014, 0.7767, 0.7771], ["O", 0.5013, 0.5065, 0.8397], ["Zn", 0.664, 0.9969, 0.6844], ["Hf", 0.0443, 0.6723, 0.9365], ["N", 0.9855, 0.4887, 0.9608], ["N", 0.4496, 0.6246, 0.7225], ["O", 0.0143, 0.4631, 0.7859], ["O", 0.5669, 0.4647, 0.7814], ["O", 0.5078, 0.0072, 0.6631], ["N", 0.6536, 0.3212, 0.9582], ["O", 0.1488, 0.6539, 0.8996], ["O", 0.6775, 0.8423, 0.9613], ["O", 0.2808, 0.2406, 0.7765], ["O", 0.1182, 0.1504, 0.8993], ["Hf", 0.1127, 0.1345, 0.8095], ["O", 0.0006, 0.0027, 0.6641], ["Hf", 0.8318, 0.3371, 0.9325], ["Hf", 0.4836, 0.272, 0.8067], ["Hf", 0.029, 0.1733, 0.696], ["N", 0.4653, 0.9675, 0.8419], ["N", 0.326, 0.663, 0.6649], ["O", 0.6738, 0.2884, 0.7772], ["O", 0.8393, 0.6729, 0.9606], ["Hf", 0.9694, 0.1694, 0.8663], ["Hf", 0.2088, 0.0391, 0.7492], ["N", 0.2455, 0.7423, 0.7868], ["O", 0.7948, 0.1219, 0.8424], ["O", 0.9446, 0.0781, 0.7832]]}, "definitions": "The barrier for holes is the channel's valence edge less the insulator's, and that for electrons is the insulator's conduction edge less the channel's. By our own rule, the glass's valence edge passes over one filled level for every 20 anions, which in oxides usually puts it 0.2 to 0.7 eV under the highest, and with nitrogen can put it further. Its conduction edge passes over up to as many empty levels that are spread over fewer than ten atoms.", "run_times": ["r²SCAN and HSE06 on the channel's crystal (8 atoms): 8 s on 16 vCPUs (Intel Xeon).", "melt, quench and vibrations of the glass with PET-MAD, 6 runs (106 atoms): 1,632 to 2,166 s each on 4 vCPUs (AMD EPYC).", "r²SCAN relaxation of the glass in the DFT code, 6 runs (106 atoms): 338 to 755 s each on 16 vCPUs (Intel Xeon).", "levels of the glass in the DFT code, once with HSE06 and twice with dielectric-dependent PBE0, 6 runs (106 atoms): 759 to 1,312 s each on 16 vCPUs (Intel Xeon).", "melt and quench of the insulator on the channel with PET-MAD, 10 runs (279 atoms): 999 to 1,825 s each on 16 vCPUs (AMD EPYC).", "r²SCAN relaxation of the stack in the DFT code, 10 runs (375 atoms): 282 to 526 s each on 16 vCPUs (Intel Xeon)."]}